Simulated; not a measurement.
{"material": "monolayer BiOCl on Sc(0001)", "family": "contacts to monolayer semiconductors", "design": {"channel": "BiOCl", "contact": "Sc", "face": null}, "system": "monolayer BiOCl on Sc(0001)", "channel": "BiOCl", "contact": "Sc", "contact_structure": "hcp", "contact_face": "(0001)", "method": "One unstrained sheet on a slab of the contact, relaxed in r²SCAN+rVV10 by our DFT code, with 0.1 eV of Gaussian smearing, from a structure that the learned potential PET-MAD had chosen and relaxed. The Fermi level and the electrostatic potential are from r²SCAN+rVV10 single points in our DFT code. The work of separation is from r²SCAN+rVV10 single points on the whole and its two parts, in our DFT code. The free sheet's HSE06 band edges, from our DFT code, with spin–orbit shifts from HSE06 runs with and without the coupling in our DFT code, are placed by the electrostatic potential at the sheet's innermost atoms. The values are the cells' weighted mean. The check against measurements used spin–orbit shifts from r²SCAN+rVV10 in VASP, and wasn't repeated with the shifts that are used here.", "check_against_measurements": {"summary": "Against published spectra of 18 monolayers on clean conductors (such as those of Bruix et al.), hole barriers were 0.20 eV off (root mean square, and 0.64 at worst), and the change from one channel to another 0.13 eV off, while three monolayer transistors' electron barriers (Xing et al. and Liu et al.) were 0.16 to 0.63 eV under the calculated ones. The change from one contact to another is much less sure: in those spectra it was 0.23 eV off, no better than predicting no change (0.20), and in devices, mostly of thicker flakes that were calculated as one sheet, it was 0.34 eV off against 0.42, a gain that rests on one laboratory's series, with only 5 of 14 large calculated changes measured at half their size or more. One more measured contact gave no result, as its relaxation didn't settle. A later comparison, with one spectrum each of MoSSe, WSSe, PtTe₂, phosphorene, arsenene and PbI₂ (such as that of Sakano et al.), was worse: their hole barriers were 0.38 eV off (0.73 for phosphorene), and a change of channel 0.41 eV, against 0.73 for predicting none. Beyond those, only the dichalcogenides of Mo and W, PtSe₂, InSe and GaSe were compared. The other properties, the metallic compounds and most of the other contacts weren't.", "properties": {"electron barrier": {"bar": "missed, with an error of 0.23 eV in a change of contact in spectra, against 0.20 for predicting no change, though it met the bar in devices and, over all the spectra, for a change of channel", "least_change_taken_as_resolved": "0.45 eV"}, "hole barrier": {"bar": "missed, with an error of 0.23 eV in a change of contact in spectra, against 0.20 for predicting no change, though it met the bar in devices and, over all the spectra, for a change of channel", "least_change_taken_as_resolved": "0.45 eV"}}, "failed": {"a barrier's change between two contacts, against spectra": "an error in a change of 0.23 eV, against a bar of 0.40 and 0.20 for predicting no change, though it beat that against devices"}}, "limits": "This is an ideal, clean and static contact to an undoped sheet, unlike a metal that is evaporated straight onto one. The free sheet's edges are moved rigidly, which leaves out the contact's screening of the gap and the mixing of their states. Barriers read from transistors can be far lower. Only pure Fe, Co and Ni have spin, and no charge density wave is looked for, though a contact's free top layer can relax into one. The sheet can shift one thin slab's work function by up to about 0.3 eV.", "caution": "Some of these results are doubtful; see the notes after them.", "definitions": "The electron barrier is the sheet's conduction edge less the Fermi level, and the hole barrier the Fermi level less its valence edge. The spacing is between the two facing planes of atoms. The work of separation parts the two without letting either relax.", "free_sheet": {"structure": "matlockite type", "lattice_A": [3.851, 3.851], "ionisation_energy_eV": 8.152, "electron_affinity_eV": 4.731}, "values": {"electron_barrier_eV": 0.069, "hole_barrier_eV": 3.352, "work_function_of_slab_underside_eV": 3.671, "vacuum_level_change_on_adding_sheet_eV": 1.087, "rigid_work_of_separation_J_per_m2": 5.071, "spacing_between_outer_planes_A": 1.809}, "cells": [{"contact_thickness": "4 planes", "contact_strains": [0.0423, -0.0412], "area_A2": 133.5, "weight": 0.5, "values": {"electron_barrier_eV": 0.078, "hole_barrier_eV": 3.343, "work_function_of_slab_underside_eV": 3.682, "vacuum_level_change_on_adding_sheet_eV": 1.086, "rigid_work_of_separation_J_per_m2": 5.069, "spacing_between_outer_planes_A": 1.808}, "largest_force_eV_per_A": 0.034, "structure_from_learned_potential": {"cell_A": [[-11.554, 0.0, 0.0], [-3.851, -11.554, 0.0], [0.0, 0.0, 30.275]], "symbols": ["Bi", "Cl", "Bi", "O", "O", "Cl", "Bi", "Cl", "Bi", "O", "O", "Cl", "Bi", "Cl", "Bi", "O", "O", "Cl", "Bi", "Cl", "Bi", "O", "O", "Cl", "Bi", "Cl", "Bi", "O", "O", "Cl", "Bi", "Cl", "Bi", "O", "O", "Cl", "Bi", "Cl", "Bi", "O", "O", "Cl", "Bi", "Cl", "Bi", "O", "O", "Cl", "Bi", "Cl", "Bi", "O", "O", "Cl", "Sc", "Sc", "Sc", "Sc", "Sc", "Sc", "Sc", "Sc", "Sc", "Sc", "Sc", "Sc", "Sc", "Sc", "Sc", "Sc", "Sc", "Sc", "Sc", "Sc", "Sc", "Sc", "Sc", "Sc", "Sc", "Sc", "Sc", "Sc", "Sc", "Sc", "Sc", "Sc", "Sc", "Sc", "Sc", "Sc", "Sc", "Sc", "Sc", "Sc", "Sc", "Sc", "Sc", "Sc", "Sc", "Sc", "Sc", "Sc", "Sc", "Sc", "Sc", "Sc", "Sc", "Sc", "Sc", "Sc"], "positions_A": [[-21.67, -18.592, 21.855], [-19.632, -16.627, 23.209], [-19.676, -16.464, 19.42], [-21.622, -16.605, 20.415], [-19.649, -18.412, 20.439], [-20.596, -16.661, 16.333], [-21.596, -14.623, 21.817], [-19.704, -12.844, 23.25], [-20.775, -9.966, 17.18], [-21.802, -12.793, 20.608], [-19.716, -14.745, 20.648], [-23.35, -15.123, 16.442], [-17.774, -18.534, 21.86], [-15.861, -16.589, 23.139], [-15.85, -16.587, 19.365], [-17.733, -16.518, 20.45], [-15.902, -18.483, 20.41], [-17.77, -18.365, 16.532], [-17.839, -14.554, 21.819], [-15.712, -12.797, 23.168], [-15.894, -12.759, 19.377], [-17.625, -12.75, 20.562], [-15.789, -14.704, 20.448], [-17.589, -14.979, 16.512], [-17.957, -10.8, 21.669], [-15.703, -8.807, 23.183], [-15.937, -8.79, 19.343], [-17.599, -8.836, 20.621], [-15.755, -10.793, 20.294], [-17.351, -11.646, 16.517], [-13.885, -18.617, 21.844], [-12.058, -16.552, 23.253], [-12.001, -16.804, 19.392], [-13.972, -16.69, 20.448], [-11.998, -18.445, 20.72], [-14.443, -17.436, 16.493], [-13.909, -14.693, 21.908], [-12.162, -12.824, 23.172], [-11.977, -12.852, 19.414], [-13.934, -12.801, 20.492], [-12.045, -14.798, 20.49], [-14.575, -13.483, 16.419], [-13.938, -10.774, 21.749], [-12.172, -8.852, 23.192], [-11.91, -8.893, 19.335], [-13.934, -8.834, 20.455], [-12.115, -10.841, 20.307], [-14.323, -10.054, 16.514], [-9.895, -10.838, 21.684], [-8.115, -8.786, 23.275], [-7.155, -7.823, 17.114], [-10.259, -8.882, 20.623], [-8.152, -10.796, 20.608], [-11.597, -11.862, 16.369], [-0.018, -0.117, 14.716], [-2.985, -1.71, 14.696], [-3.219, -5.033, 14.686], [-3.538, -8.347, 14.69], [-5.784, -0.048, 14.632], [-6.039, -3.423, 14.605], [-6.251, -6.698, 14.54], [-6.722, -9.944, 14.857], [-8.824, -1.835, 14.632], [-8.985, -5.1, 14.64], [-9.331, -8.296, 14.719], [-11.829, -3.436, 14.62], [-12.12, -6.733, 14.612], [-12.374, -10.039, 14.68], [-1.1, -1.651, 12.148], [-4.127, -3.301, 12.148], [-4.402, -6.602, 12.148], [-4.677, -9.904, 12.148], [-6.878, -1.651, 12.148], [-7.153, -4.952, 12.148], [-7.428, -8.253, 12.148], [-3.852, 0.0, 12.148], [-9.904, -3.301, 12.148], [-10.179, -6.602, 12.148], [-10.454, -9.904, 12.148], [-12.93, -4.952, 12.148], [-13.205, -8.253, 12.148], [-9.629, 0.0, 12.148], [0.0, 0.0, 9.523], [-3.026, -1.651, 9.523], [-3.301, -4.952, 9.523], [-3.576, -8.253, 9.523], [-5.777, 0.0, 9.523], [-6.052, -3.301, 9.523], [-6.327, -6.602, 9.523], [-6.602, -9.904, 9.523], [-8.803, -1.651, 9.523], [-9.078, -4.952, 9.523], [-9.354, -8.253, 9.523], [-11.83, -3.301, 9.523], [-12.105, -6.602, 9.523], [-12.38, -9.904, 9.523], [-1.1, -1.651, 7.0], [-4.127, -3.301, 7.0], [-4.402, -6.602, 7.0], [-4.677, -9.904, 7.0], [-6.878, -1.651, 7.0], [-7.153, -4.952, 7.0], [-7.428, -8.253, 7.0], [-3.852, 0.0, 7.0], [-9.904, -3.301, 7.0], [-10.179, -6.602, 7.0], [-10.454, -9.904, 7.0], [-12.93, -4.952, 7.0], [-13.205, -8.253, 7.0], [-9.629, 0.0, 7.0]]}, "structure_after_dft": {"cell_A": [[-11.554, 0.0, 0.0], [-3.851, -11.554, 0.0], [0.0, 0.0, 30.275]], "symbols": ["Bi", "Cl", "Bi", "O", "O", "Cl", "Bi", "Cl", "Bi", "O", "O", "Cl", "Bi", "Cl", "Bi", "O", "O", "Cl", "Bi", "Cl", "Bi", "O", "O", "Cl", "Bi", "Cl", "Bi", "O", "O", "Cl", "Bi", "Cl", "Bi", "O", "O", "Cl", "Bi", "Cl", "Bi", "O", "O", "Cl", "Bi", "Cl", "Bi", "O", "O", "Cl", "Bi", "Cl", "Bi", "O", "O", "Cl", "Sc", "Sc", "Sc", "Sc", "Sc", "Sc", "Sc", "Sc", "Sc", "Sc", "Sc", "Sc", "Sc", "Sc", "Sc", "Sc", "Sc", "Sc", "Sc", "Sc", "Sc", "Sc", "Sc", "Sc", "Sc", "Sc", "Sc", "Sc", "Sc", "Sc", "Sc", "Sc", "Sc", "Sc", "Sc", "Sc", "Sc", "Sc", "Sc", "Sc", "Sc", "Sc", "Sc", "Sc", "Sc", "Sc", "Sc", "Sc", "Sc", "Sc", "Sc", "Sc", "Sc", "Sc", "Sc", "Sc"], "positions_A": [[-22.31, -19.482, 21.798], [-20.269, -17.508, 23.153], [-20.324, -17.396, 19.373], [-22.267, -17.468, 20.409], [-20.268, -19.31, 20.455], [-20.548, -16.627, 16.323], [-22.224, -15.481, 21.744], [-20.31, -13.724, 23.213], [-21.034, -9.745, 17.262], [-22.402, -13.639, 20.535], [-20.342, -15.639, 20.576], [-23.326, -15.206, 16.474], [-18.387, -19.407, 21.863], [-16.485, -17.434, 23.119], [-16.429, -17.459, 19.361], [-18.336, -17.396, 20.416], [-16.489, -19.349, 20.447], [-17.807, -18.458, 16.521], [-18.468, -15.436, 21.752], [-16.323, -13.637, 23.103], [-16.492, -13.616, 19.322], [-18.245, -13.623, 20.49], [-16.4, -15.555, 20.417], [-17.646, -15.052, 16.521], [-18.563, -11.694, 21.627], [-16.316, -9.7, 23.144], [-16.554, -9.654, 19.283], [-18.219, -9.732, 20.559], [-16.369, -11.671, 20.295], [-17.452, -11.701, 16.584], [-14.488, -19.46, 21.841], [-12.656, -17.404, 23.201], [-12.601, -17.698, 19.29], [-14.59, -17.535, 20.51], [-12.627, -19.33, 20.644], [-14.698, -16.887, 16.518], [-14.5, -15.56, 21.843], [-12.76, -13.654, 23.133], [-12.575, -13.675, 19.33], [-14.525, -13.654, 20.432], [-12.649, -15.614, 20.419], [-14.595, -13.46, 16.494], [-14.542, -11.652, 21.725], [-12.798, -9.712, 23.198], [-12.495, -9.721, 19.331], [-14.519, -9.686, 20.447], [-12.697, -11.69, 20.302], [-14.377, -10.11, 16.52], [-10.507, -11.714, 21.669], [-8.708, -9.657, 23.255], [-7.102, -7.91, 17.09], [-10.872, -9.749, 20.654], [-8.77, -11.671, 20.586], [-11.603, -11.931, 16.513], [-0.025, -0.17, 14.716], [-2.957, -1.776, 14.71], [-3.216, -5.111, 14.664], [-3.506, -8.42, 14.685], [-5.782, -0.096, 14.735], [-6.063, -3.48, 14.611], [-6.224, -6.726, 14.569], [-6.638, -10.012, 14.79], [-8.827, -1.867, 14.7], [-9.017, -5.149, 14.671], [-9.271, -8.42, 14.621], [-11.806, -3.499, 14.715], [-12.048, -6.808, 14.71], [-12.358, -10.116, 14.739], [-1.1, -1.651, 12.18], [-4.127, -3.301, 12.18], [-4.402, -6.602, 12.18], [-4.677, -9.904, 12.18], [-6.878, -1.651, 12.18], [-7.153, -4.952, 12.18], [-7.428, -8.253, 12.18], [-3.852, 0.0, 12.18], [-9.904, -3.301, 12.18], [-10.179, -6.602, 12.18], [-10.454, -9.904, 12.18], [-12.93, -4.952, 12.18], [-13.205, -8.253, 12.18], [-9.629, 0.0, 12.18], [0.0, 0.0, 9.56], [-3.026, -1.651, 9.56], [-3.301, -4.952, 9.56], [-3.576, -8.253, 9.56], [-5.777, 0.0, 9.56], [-6.052, -3.301, 9.56], [-6.327, -6.602, 9.56], [-6.602, -9.904, 9.56], [-8.803, -1.651, 9.56], [-9.078, -4.952, 9.56], [-9.354, -8.253, 9.56], [-11.83, -3.301, 9.56], [-12.105, -6.602, 9.56], [-12.38, -9.904, 9.56], [-1.1, -1.651, 7.028], [-4.127, -3.301, 7.028], [-4.402, -6.602, 7.028], [-4.677, -9.904, 7.028], [-6.878, -1.651, 7.028], [-7.153, -4.952, 7.028], [-7.428, -8.253, 7.028], [-3.852, 0.0, 7.028], [-9.904, -3.301, 7.028], [-10.179, -6.602, 7.028], [-10.454, -9.904, 7.028], [-12.93, -4.952, 7.028], [-13.205, -8.253, 7.028], [-9.629, 0.0, 7.028]]}}, {"contact_thickness": "5 planes", "contact_strains": [0.0423, -0.0412], "area_A2": 133.5, "weight": 0.5, "values": {"electron_barrier_eV": 0.06, "hole_barrier_eV": 3.361, "work_function_of_slab_underside_eV": 3.659, "vacuum_level_change_on_adding_sheet_eV": 1.089, "rigid_work_of_separation_J_per_m2": 5.072, "spacing_between_outer_planes_A": 1.81}, "largest_force_eV_per_A": 0.033, "structure_from_learned_potential": {"cell_A": [[-11.554, 0.0, 0.0], [-3.851, -11.554, 0.0], [0.0, 0.0, 32.917]], "symbols": ["Bi", "Cl", "Bi", "O", "O", "Cl", "Bi", "Cl", "Bi", "O", "O", "Cl", "Bi", "Cl", "Bi", "O", "O", "Cl", "Bi", "Cl", "Bi", "O", "O", "Cl", "Bi", "Cl", "Bi", "O", "O", "Cl", "Bi", "Cl", "Bi", "O", "O", "Cl", "Bi", "Cl", "Bi", "O", "O", "Cl", "Bi", "Cl", "Bi", "O", "O", "Cl", "Bi", "Cl", "Bi", "O", "O", "Cl", "Sc", "Sc", "Sc", "Sc", "Sc", "Sc", "Sc", "Sc", "Sc", "Sc", "Sc", "Sc", "Sc", "Sc", "Sc", "Sc", "Sc", "Sc", "Sc", "Sc", "Sc", "Sc", "Sc", "Sc", "Sc", "Sc", "Sc", "Sc", "Sc", "Sc", "Sc", "Sc", "Sc", "Sc", "Sc", "Sc", "Sc", "Sc", "Sc", "Sc", "Sc", "Sc", "Sc", "Sc", "Sc", "Sc", "Sc", "Sc", "Sc", "Sc", "Sc", "Sc", "Sc", "Sc", "Sc", "Sc", "Sc", "Sc", "Sc", "Sc", "Sc", "Sc", "Sc", "Sc", "Sc", "Sc", "Sc", "Sc", "Sc", "Sc"], "positions_A": [[-21.687, -18.61, 24.502], [-19.647, -16.654, 25.859], [-19.696, -16.483, 22.072], [-21.638, -16.627, 23.068], [-19.665, -18.433, 23.086], [-20.594, -16.648, 18.981], [-21.614, -14.646, 24.466], [-19.722, -12.863, 25.896], [-20.76, -9.986, 19.828], [-21.817, -12.818, 23.253], [-19.732, -14.77, 23.303], [-23.349, -15.11, 19.094], [-17.789, -18.557, 24.509], [-15.876, -16.615, 25.788], [-15.864, -16.603, 22.017], [-17.748, -16.541, 23.1], [-15.92, -18.505, 23.058], [-17.774, -18.365, 19.179], [-17.856, -14.576, 24.472], [-15.726, -12.819, 25.818], [-15.912, -12.786, 22.03], [-17.642, -12.775, 23.214], [-15.807, -14.729, 23.102], [-17.578, -15.0, 19.166], [-17.975, -10.825, 24.315], [-15.716, -8.832, 25.828], [-15.958, -8.814, 21.988], [-17.619, -8.855, 23.268], [-15.775, -10.815, 22.944], [-17.335, -11.677, 19.163], [-13.902, -18.637, 24.491], [-12.076, -16.574, 25.903], [-12.015, -16.82, 22.038], [-13.989, -16.711, 23.097], [-12.013, -18.465, 23.368], [-14.456, -17.411, 19.135], [-13.924, -14.712, 24.559], [-12.176, -12.844, 25.823], [-11.996, -12.877, 22.062], [-13.95, -12.821, 23.143], [-12.062, -14.818, 23.142], [-14.563, -13.484, 19.058], [-13.955, -10.798, 24.396], [-12.186, -8.876, 25.838], [-11.925, -8.913, 21.983], [-13.95, -8.856, 23.102], [-12.126, -10.861, 22.951], [-14.317, -10.05, 19.171], [-9.912, -10.859, 24.324], [-8.133, -8.81, 25.917], [-7.167, -7.827, 19.766], [-10.274, -8.9, 23.264], [-8.169, -10.822, 23.248], [-11.599, -11.869, 19.007], [-0.02, -0.098, 17.347], [-2.987, -1.709, 17.351], [-3.223, -5.03, 17.331], [-3.54, -8.342, 17.341], [-5.78, -0.041, 17.28], [-6.045, -3.421, 17.261], [-6.26, -6.695, 17.197], [-6.727, -9.937, 17.5], [-8.82, -1.828, 17.264], [-8.997, -5.092, 17.276], [-9.338, -8.294, 17.361], [-11.832, -3.426, 17.263], [-12.121, -6.729, 17.254], [-12.375, -10.039, 17.323], [-1.1, -1.651, 14.793], [-4.127, -3.301, 14.793], [-4.402, -6.602, 14.793], [-4.677, -9.904, 14.793], [-6.878, -1.651, 14.793], [-7.153, -4.952, 14.793], [-7.428, -8.253, 14.793], [-3.852, 0.0, 14.793], [-9.904, -3.301, 14.793], [-10.179, -6.602, 14.793], [-10.454, -9.904, 14.793], [-12.93, -4.952, 14.793], [-13.205, -8.253, 14.793], [-9.629, 0.0, 14.793], [0.0, 0.0, 12.149], [-3.026, -1.651, 12.149], [-3.301, -4.952, 12.149], [-3.576, -8.253, 12.149], [-5.777, 0.0, 12.149], [-6.052, -3.301, 12.149], [-6.327, -6.602, 12.149], [-6.602, -9.904, 12.149], [-8.803, -1.651, 12.149], [-9.078, -4.952, 12.149], [-9.354, -8.253, 12.149], [-11.83, -3.301, 12.149], [-12.105, -6.602, 12.149], [-12.38, -9.904, 12.149], [-1.1, -1.651, 9.53], [-4.127, -3.301, 9.53], [-4.402, -6.602, 9.53], [-4.677, -9.904, 9.53], [-6.878, -1.651, 9.53], [-7.153, -4.952, 9.53], [-7.428, -8.253, 9.53], [-3.852, 0.0, 9.53], [-9.904, -3.301, 9.53], [-10.179, -6.602, 9.53], [-10.454, -9.904, 9.53], [-12.93, -4.952, 9.53], [-13.205, -8.253, 9.53], [-9.629, 0.0, 9.53], [0.0, 0.0, 7.0], [-3.026, -1.651, 7.0], [-3.301, -4.952, 7.0], [-3.576, -8.253, 7.0], [-5.777, 0.0, 7.0], [-6.052, -3.301, 7.0], [-6.327, -6.602, 7.0], [-6.602, -9.904, 7.0], [-8.803, -1.651, 7.0], [-9.078, -4.952, 7.0], [-9.354, -8.253, 7.0], [-11.83, -3.301, 7.0], [-12.105, -6.602, 7.0], [-12.38, -9.904, 7.0]]}, "structure_after_dft": {"cell_A": [[-11.554, 0.0, 0.0], [-3.851, -11.554, 0.0], [0.0, 0.0, 32.917]], "symbols": ["Bi", "Cl", "Bi", "O", "O", "Cl", "Bi", "Cl", "Bi", "O", "O", "Cl", "Bi", "Cl", "Bi", "O", "O", "Cl", "Bi", "Cl", "Bi", "O", "O", "Cl", "Bi", "Cl", "Bi", "O", "O", "Cl", "Bi", "Cl", "Bi", "O", "O", "Cl", "Bi", "Cl", "Bi", "O", "O", "Cl", "Bi", "Cl", "Bi", "O", "O", "Cl", "Bi", "Cl", "Bi", "O", "O", "Cl", "Sc", "Sc", "Sc", "Sc", "Sc", "Sc", "Sc", "Sc", "Sc", "Sc", "Sc", "Sc", "Sc", "Sc", "Sc", "Sc", "Sc", "Sc", "Sc", "Sc", "Sc", "Sc", "Sc", "Sc", "Sc", "Sc", "Sc", "Sc", "Sc", "Sc", "Sc", "Sc", "Sc", "Sc", "Sc", "Sc", "Sc", "Sc", "Sc", "Sc", "Sc", "Sc", "Sc", "Sc", "Sc", "Sc", "Sc", "Sc", "Sc", "Sc", "Sc", "Sc", "Sc", "Sc", "Sc", "Sc", "Sc", "Sc", "Sc", "Sc", "Sc", "Sc", "Sc", "Sc", "Sc", "Sc", "Sc", "Sc", "Sc", "Sc"], "positions_A": [[-22.386, -19.328, 24.419], [-20.346, -17.354, 25.776], [-20.402, -17.23, 22.007], [-22.341, -17.312, 23.043], [-20.343, -19.153, 23.072], [-20.566, -16.623, 18.93], [-22.302, -15.318, 24.377], [-20.389, -13.556, 25.838], [-21.105, -9.684, 19.88], [-22.478, -13.48, 23.163], [-20.42, -15.474, 23.209], [-23.339, -15.169, 19.119], [-18.463, -19.251, 24.482], [-16.56, -17.278, 25.738], [-16.51, -17.296, 21.98], [-18.416, -17.231, 23.044], [-16.571, -19.186, 23.059], [-17.821, -18.437, 19.158], [-18.543, -15.275, 24.381], [-16.394, -13.478, 25.722], [-16.567, -13.466, 21.941], [-18.32, -13.468, 23.111], [-16.476, -15.4, 23.046], [-17.669, -15.019, 19.157], [-18.637, -11.537, 24.245], [-16.389, -9.547, 25.761], [-16.626, -9.498, 21.901], [-18.29, -9.577, 23.179], [-16.443, -11.519, 22.908], [-17.482, -11.653, 19.208], [-14.566, -19.3, 24.453], [-12.733, -17.251, 25.822], [-12.666, -17.541, 21.911], [-14.663, -17.379, 23.116], [-12.701, -19.174, 23.263], [-14.725, -16.852, 19.139], [-14.574, -15.403, 24.463], [-12.838, -13.495, 25.755], [-12.644, -13.526, 21.949], [-14.596, -13.502, 23.049], [-12.719, -15.458, 23.047], [-14.622, -13.433, 19.12], [-14.616, -11.495, 24.336], [-12.873, -9.554, 25.811], [-12.572, -9.563, 21.941], [-14.596, -9.528, 23.063], [-12.774, -11.532, 22.905], [-14.406, -10.09, 19.148], [-10.583, -11.551, 24.286], [-8.788, -9.5, 25.872], [-7.214, -7.808, 19.707], [-10.951, -9.587, 23.267], [-8.846, -11.511, 23.205], [-11.624, -11.901, 19.128], [-0.045, -0.147, 17.342], [-2.975, -1.753, 17.332], [-3.226, -5.089, 17.29], [-3.512, -8.396, 17.31], [-5.803, -0.07, 17.359], [-6.08, -3.462, 17.235], [-6.24, -6.712, 17.185], [-6.665, -9.983, 17.414], [-8.843, -1.849, 17.327], [-9.023, -5.135, 17.314], [-9.297, -8.396, 17.229], [-11.822, -3.478, 17.342], [-12.062, -6.789, 17.338], [-12.373, -10.089, 17.358], [-1.1, -1.651, 14.807], [-4.127, -3.301, 14.807], [-4.402, -6.602, 14.807], [-4.677, -9.904, 14.807], [-6.878, -1.651, 14.807], [-7.153, -4.952, 14.807], [-7.428, -8.253, 14.807], [-3.852, 0.0, 14.807], [-9.904, -3.301, 14.807], [-10.179, -6.602, 14.807], [-10.454, -9.904, 14.807], [-12.93, -4.952, 14.807], [-13.205, -8.253, 14.807], [-9.629, 0.0, 14.807], [0.0, 0.0, 12.207], [-3.026, -1.651, 12.207], [-3.301, -4.952, 12.207], [-3.576, -8.253, 12.207], [-5.777, 0.0, 12.207], [-6.052, -3.301, 12.207], [-6.327, -6.602, 12.207], [-6.602, -9.904, 12.207], [-8.803, -1.651, 12.207], [-9.078, -4.952, 12.207], [-9.354, -8.253, 12.207], [-11.83, -3.301, 12.207], [-12.105, -6.602, 12.207], [-12.38, -9.904, 12.207], [-1.1, -1.651, 9.588], [-4.127, -3.301, 9.588], [-4.402, -6.602, 9.588], [-4.677, -9.904, 9.588], [-6.878, -1.651, 9.588], [-7.153, -4.952, 9.588], [-7.428, -8.253, 9.588], [-3.852, 0.0, 9.588], [-9.904, -3.301, 9.588], [-10.179, -6.602, 9.588], [-10.454, -9.904, 9.588], [-12.93, -4.952, 9.588], [-13.205, -8.253, 9.588], [-9.629, 0.0, 9.588], [0.0, 0.0, 7.062], [-3.026, -1.651, 7.062], [-3.301, -4.952, 7.062], [-3.576, -8.253, 7.062], [-5.777, 0.0, 7.062], [-6.052, -3.301, 7.062], [-6.327, -6.602, 7.062], [-6.602, -9.904, 7.062], [-8.803, -1.651, 7.062], [-9.078, -4.952, 7.062], [-9.354, -8.253, 7.062], [-11.83, -3.301, 7.062], [-12.105, -6.602, 7.062], [-12.38, -9.904, 7.062]]}}], "notes_on_the_results": {"notes": ["a bond in the sheet has changed by over 10%, so the barriers only say where the free sheet's edges would lie"]}, "run_times": ["starting structure from the learned potential PET-MAD, 2 runs (110 to 124 atoms): 139 to 149 s each on 16 vCPUs (AMD EPYC).", "r²SCAN+rVV10 relaxation in our DFT code, 3 runs (110 to 124 atoms): 875 to 5,691 s each on 60 vCPUs (AMD EPYC, Intel Xeon).", "r²SCAN+rVV10 single point in our DFT code, 2 runs (110 to 124 atoms): 308 to 586 s each on 60 vCPUs (AMD EPYC, Intel Xeon).", "r²SCAN+rVV10 single points on the whole and its two parts in our DFT code, 2 runs (110 to 124 atoms): 249 to 288 s each on 60 vCPUs (AMD EPYC).", "HSE06 run on the free sheet of BiOCl for its spin–orbit shifts, without the coupling, started from r²SCAN, in our DFT code (6 atoms): 737 s on 16 vCPUs (Intel Xeon).", "HSE06 run on the free sheet of BiOCl for its spin–orbit shifts, with the coupling, started from r²SCAN, in our DFT code (6 atoms): 1,462 s on 16 vCPUs (Intel Xeon)."]}